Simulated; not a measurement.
{"series": "The hops that limit the travel of guests with a vacancy of Te in zinc-blende CdTe, at the charge +1", "what_changes": "the guest", "about": "These values are gathered from the members' own records, and the series may have further members that aren't given here. A pair of members is compared in the methods that have both. The methods disagree on it if two put it in opposite orders, each by more than any stated margin, and it's otherwise too close to tell if one is within that margin. Signs are counted likewise. A percentage is null where the mean size is within the margin. Agreement between methods doesn't show that they're right.", "quantities": [{"quantity": "the migration volume, in Å³", "methods_and_checks": ["Plane-wave PAW DFT, from supercells' stresses, with each method on its own lattice. This kind missed its check against measurements. The main methods missed five measured migration volumes, all small, by 93% of their mean size on average. Only one was in a host with a gap, germanium, where r²SCAN has the right sign but over twice the size. No saddle's anisotropy was checked. A migration volume can depend on the supercell's size, mostly in oxides and Ge. In r²SCAN a larger supercell changed 13 of 77 migration volumes by over 10% and 0.5 Å³, with a median of 19% among those. Ten of them were among the 32 in oxides, and two among the five in Ge."], "members": [{"member": "As on a site of Te paired with a vacancy of Te", "note": "The atom that moves most is As.", "r²SCAN": -25.6, "HSE06": -25.4, "PBEsol": -24.3}, {"member": "P on a site of Te paired with a vacancy of Te", "note": "The atom that moves most is P.", "r²SCAN": -27.5, "HSE06": -27.3, "PBEsol": -26.9}], "agreement": {"margin": 0.7, "all methods": {"on_each_member's_sign": {"agree": 2, "disagree": 0}, "on_each_pair's_order": {"agree": 1, "disagree": 0}}, "HSE06 against r²SCAN": {"on_each_member's_sign": {"agree": 2, "disagree": 0}, "on_each_pair's_order": {"agree": 1, "disagree": 0}, "mean_difference": 0.2, "mean_absolute_difference_as_percent_of_the_mean_size": 0.8, "mean_absolute_difference_in_changes_between_members_as_percent_of_their_mean_size": 0.0}, "PBEsol against r²SCAN": {"on_each_member's_sign": {"agree": 2, "disagree": 0}, "on_each_pair's_order": {"agree": 1, "disagree": 0}, "mean_difference": 0.95, "mean_absolute_difference_as_percent_of_the_mean_size": 3.6, "mean_absolute_difference_in_changes_between_members_as_percent_of_their_mean_size": 36.8}}}]}